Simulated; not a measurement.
{"molecule": "AlCl2(NC4H8)", "what": "The cross section and rate for the ionisation of dichloro(pyrrolidino)aluminium by electrons, with its polarisability, in the gas", "formula": "C4H8AlCl2N", "ligands": {"NC4H8": "pyrrolidino"}, "about": "Each species is calculated as one molecule in vacuum, in its lowest form found. Molecules are chosen to fill series, and some have never been made.", "series": ["The ions of MCl2(NC4H8), in the gas", "The ions of AlCl2X, in the gas"], "method": {"structure": "The lowest form found of the neutral, a singlet, from starts that the learned potential OrbMol-v2 proposed. It was relaxed in ωB97X-D3(BJ), in PySCF.", "cross_section": "The binary-encounter-Bethe (BEB) model of Kim and Rudd (Phys. Rev. A 50, 3954), a formula with no fitted constant, on the binding and kinetic energies of Hartree–Fock orbitals from PySCF 2.15.1. Those are in def2-TZVP. The level with the largest share (99%) of the orbital that ωB97X-D3(BJ)'s ion lacks is moved to ωB97M-V's vertical ionisation energy, as is any that lies above that, and the others keep Hartree–Fock's energies, which are often too deep. The rates depend strongly on those levels, so they're rougher than the peak. It's the total over all the ions that a collision gives, but leaves out excitation followed by autoionisation. Orbitals of like energies are listed together. Atoms beyond Ne have that basis uncontracted, and SBKJC core potentials, after Huo and Kim (Chem. Phys. Lett. 319, 576). Ionisation from those cores is left out.", "on_G₀W₀'s_levels": "The same sum, on ωB97X-D3(BJ)'s orbitals in that basis, with their binding energies from PySCF's G₀W₀ (density-fitted, by analytic continuation), and with no level moved. Each estimates a band of the photoelectron spectrum, without spin–orbit coupling, though beyond about 20 eV a real band often breaks up into satellites. Levels that DFT puts deeper than 40 eV only keep DFT's energies, and are marked so. A level's make-up is Löwdin's, in the free atoms' orbitals.", "dipole_and_polarisability": "ωB97M-V without its VV10 term, in PySCF, with all electrons in x2c-TZVPPall and diffuse functions. The polarisability is the electronic part alone, from the dipole in small static fields."}, "checks_against_measurements": ["On 13 measured peak cross sections of main-group molecules (etchants, CO2 and halides of Si, Ga, Ge and Sn), BEB on Hartree–Fock's levels is off by a mean of 1.54 Å² (20.6%), and it misses the limits that were set beforehand (20% in values, 50% in their differences, and 85% of those with the right sign). Its mean signed error is -9.8%, and its largest is 3.71 Å². Its differences between related molecules are 38% off, and 10 of the 11 that are clearly not zero have the right sign. On those 13, BEB on G₀W₀'s levels is off by 22.7%, and misses the limits too. On 7 more (alcohols, oxides of nitrogen and C2H2), which are too few to judge, the two are off by 12.5% and 20.6%, or 16.1% and 19.5% with a rough value for SiMe4.", "The rates, and the cross sections away from the peak, aren't checked.", "On 240 measured photoelectron bands up to 20 eV, of 50 small closed-shell molecules with no metal (matched in order), G₀W₀ is off by a mean of 0.24 eV (1.6%) and at most 1.0 eV, which passes the limit of 3% that was set beforehand. On 58 measured first bands of closed shells, many with heavy atoms, G₀W₀ is off by a mean of 0.15 eV (1.3%) and at most 0.5 eV, which passes the limit of 3% that was set beforehand. Radicals' aren't checked.", "On 16 measured polarisabilities (of hydrides, halides, three metallocenes and OsO4), ωB97M-V is off by a mean of 0.31 Å³ (3.6%), which passes the limit of 6% that was set beforehand, as do its trends. It had no case like this one, so this counts as unchecked."], "vertical_ionisation_energy_eV": {"ωB97M-V": 8.74, "PBE0-D3(BJ)": 8.59, "r²SCAN-D4": 8.5, "B2GP-PLYP-D3(BJ)": 8.77, "CCSD(T)": 8.87}, "Hartree–Fock_orbitals_[binding_eV,kinetic_eV,electrons]": [[9.9, 39.6, 2, "moved to the ionisation energy"], [12.4, 24.9, 2], [12.7, 23.9, 2], [12.7, 28.7, 4], [13.0, 33.4, 2], [13.1, 21.5, 2], [13.3, 33.6, 2], [13.7, 32.3, 2], [14.1, 26.5, 2], [14.4, 33.8, 2], [15.3, 25.2, 2], [15.8, 25.0, 2], [16.3, 29.0, 2], [17.9, 25.3, 2], [18.6, 26.9, 2], [21.8, 36.5, 4], [26.7, 37.5, 2], [27.8, 40.1, 2], [29.4, 14.3, 4], [33.1, 43.3, 2], [305.9, 436.0, 8], [422.9, 601.9, 2]], "BEB_cross_section_Å²": {"10 eV": 0.202, "12 eV": 0.525, "15 eV": 2.29, "20 eV": 6.85, "30 eV": 13.5, "50 eV": 19.0, "70 eV": 20.2, "100 eV": 19.6, "200 eV": 15.4, "500 eV": 8.94, "1000 eV": 5.4}, "its_peak": {"eV": 74, "Å²": 20.2}, "BEB_rate_coefficient_for_Maxwellian_electrons_m³_per_s": {"kT = 2 eV": {"value": 4.1e-16, "with_the_methods'_highest_and_lowest_ionisation_energies": [3.9e-16, 4.5e-16]}, "kT = 3 eV": {"value": 3.5e-15, "with_the_methods'_highest_and_lowest_ionisation_energies": [3.4e-15, 3.6e-15]}, "kT = 5 eV": {"value": 2.4e-14, "with_the_methods'_highest_and_lowest_ionisation_energies": [2.4e-14, 2.5e-14]}, "kT = 10 eV": {"value": 1.3e-13, "with_the_methods'_highest_and_lowest_ionisation_energies": [1.3e-13, 1.3e-13]}}, "on_G₀W₀'s_levels": {"G₀W₀_levels_[binding_eV,kinetic_eV,electrons,make-up]": [[9.1, 40.3, 2, "67% N 2p"], [11.8, 26.1, 2, "74% Cl 3p"], [12.0, 29.6, 2, "41% C 2p, 34% H 1s"], [12.1, 23.2, 2, "95% Cl 3p"], [12.1, 30.5, 2, "64% Cl 3p"], [12.3, 33.0, 2, "57% C 2p"], [12.5, 21.7, 2, "83% Cl 3p"], [12.5, 34.6, 2, "69% C 2p"], [12.8, 32.2, 2, "43% C 2p, 25% Cl 3p"], [13.3, 27.1, 2, "71% Cl 3p"], [13.6, 33.7, 2, "41% C 2p, 22% H 1s"], [14.3, 27.2, 2, "42% C 2p, 22% H 1s"], [14.9, 23.7, 2, "48% Cl 3p, 24% C 2p"], [15.2, 30.1, 2, "55% C 2p, 26% H 1s"], [16.5, 25.7, 2, "59% C 2p, 21% H 1s"], [17.2, 26.9, 2, "45% C 2p, 20% N 2p"], [19.4, 36.7, 2, "30% C 2s, 29% C 2p"], [19.6, 38.2, 2, "29% C 2p, 24% H 1s"], [23.4, 38.6, 2, "53% C 2s, 22% H 1s"], [24.1, 41.3, 2, "44% C 2s, 20% C 2p"], [25.0, 14.4, 4, "84% Cl 3s"], [28.2, 43.7, 2, "34% N 2s, 33% C 2s"], [280.0, 435.5, 8, "99% C 1s", "DFT's"], [391.9, 601.4, 2, "100% N 1s", "DFT's"]], "BEB_cross_section_Å²": {"10 eV": 0.133, "12 eV": 0.448, "15 eV": 3.0, "20 eV": 8.22, "30 eV": 15.6, "50 eV": 21.4, "70 eV": 22.4, "100 eV": 21.6, "200 eV": 16.8, "500 eV": 9.71, "1000 eV": 5.84}, "its_peak": {"eV": 71, "Å²": 22.4}, "BEB_rate_coefficient_for_Maxwellian_electrons_m³_per_s": {"kT = 2 eV": 4.6e-16, "kT = 3 eV": 4.1e-15, "kT = 5 eV": 2.9e-14, "kT = 10 eV": 1.5e-13}, "agreement": "Its first level, at 9.07 eV, is 4% above ωB97M-V's vertical ionisation energy. Its peak is 11% above that on Hartree–Fock's levels, and its rate at kT = 3 eV is 19% above theirs."}, "in_ωB97M-V": {"dipole_moment_D": 2.51, "mean_polarisability_Å³": 15.6}, "atoms_in_ωB97X-D3(BJ)_Å": "Al 0.000 0.000 0.000; Cl 1.105 0.129 1.761; Cl 0.962 -0.501 -1.778; C -3.432 1.646 -0.950; C -3.371 1.926 0.572; C -2.521 0.773 1.143; N -1.715 0.322 0.012; C -2.616 0.352 -1.138; H -4.462 1.532 -1.320; H -2.972 2.471 -1.515; H -2.882 2.893 0.768; H -4.368 1.964 1.036; H -3.180 -0.047 1.489; H -1.890 1.073 1.993; H -3.288 -0.528 -1.113; H -2.059 0.318 -2.086", "run_times": ["ωB97X-D3(BJ) relaxations of a neutral species, with its vibrations, and its single points in four functionals and with spin–orbit coupling, and its ions at that structure, its Hartree–Fock orbitals and its dipole in small fields, in PySCF (16 atoms): 597 s on 8 vCPUs (AMD EPYC).", "ωB97X-D3(BJ) single points of a neutral and its cation, with the neutral's Hartree–Fock orbitals and G0W0 levels, in PySCF (16 atoms): 171 s on 8 vCPUs (Intel Xeon)."]}